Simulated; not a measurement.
{"formula": "YSc5In4", "space_group": "P4/mmm", "property": "magnetic ordering temperature, exchange couplings and magnons", "method": {"name": "r²SCAN linear response, with a classical Monte Carlo", "program": "The DFT code and UppASD 6.0.2"}, "notes": ["The spins are turned slightly, with all the electrons free to relax, and the energy is mapped on E = −Σ J e·e over pairs of unit vectors, so a positive J favours parallel spins.", "The response is on a k-mesh of 242 points, with 212 empty bands and a smearing of 0.1 eV.", "The model leaves out anisotropy, which can hold a collinear order against a small gain.", "The Curie–Weiss temperature is much rougher than an ordering temperature, and can have the wrong sign where couplings compete.", "A coupling's neighbours are the number of such pairs that an atom of its first site has, on average.", "An element's sites are numbered as they come in the structure.", "The remaining notes are on the crystal's structure and ground state.", "r²SCAN can give a metal moments that are too large, or that the real one lacks, and can choose the wrong order."], "caution": "Some of these results are doubtful; see the notes after them.", "values": {"neel_temperature_K": null, "mean_field_temperature_K": null, "curie_weiss_temperature_K": 14, "model_keeps_the_order": false, "magnon_bandwidth_meV": null, "mean_spins_with_what_they_induce_μB": {"Sc1": 0.42, "Sc2": 0.76, "Sc3": 0.4}, "chief_couplings": [{"pair": "Sc1–Sc1", "distance_Å": 3.31, "neighbours": 4, "spins": "parallel", "J_meV": 13.3}, {"pair": "Sc2–Sc2", "distance_Å": 3.31, "neighbours": 4, "spins": "parallel", "J_meV": 14.8}, {"pair": "Sc2–Sc2", "distance_Å": 4.69, "neighbours": 4, "spins": "parallel", "J_meV": -7.2}, {"pair": "Sc2–Sc2", "distance_Å": 5.02, "neighbours": 1, "spins": "opposed", "J_meV": 17.0}, {"pair": "Sc2–Sc2", "distance_Å": 6.02, "neighbours": 4, "spins": "opposed", "J_meV": -7.0}, {"pair": "Sc2–Sc2", "distance_Å": 6.87, "neighbours": 4, "spins": "opposed", "J_meV": -12.3}, {"pair": "Sc3–Sc3", "distance_Å": 3.31, "neighbours": 4, "spins": "parallel", "J_meV": 12.2}, {"pair": "Sc2–Sc3", "distance_Å": 4.11, "neighbours": 1, "spins": "opposed", "J_meV": 2.6}, {"pair": "Sc1–Sc3", "distance_Å": 4.14, "neighbours": 2, "spins": "opposed", "J_meV": 2.8}]}, "structure": {"cell": {"a": 3.314, "c": 21.537}, "sites": [["Y", "1a", 0, 0, 0], ["Sc", "1d", 0.5, 0.5, 0.5], ["Sc", "2h", 0.5, 0.5, 0.1166], ["Sc", "2h", 0.5, 0.5, 0.3076], ["In", "2g", 0, 0, 0.2119], ["In", "2g", 0, 0, 0.4037]], "relaxed_in": "r²SCAN", "starting_structure": "a calculated one from the Alexandria database"}, "ground_state": {"method": "r²SCAN", "program": "dft", "energy_above_hull_meV_per_atom": 107, "magnetic_order": "antiferromagnetic", "kind_of_order_is_decided_in_this_method": false}, "notes_on_the_results": {"notes": ["With all its spins parallel, the crystal lies 10 meV per spin above this order in r²SCAN, which is far less than in the model. So its spins don't follow the model, and none of these values can be relied on.", "In this calculation it is a metal.", "All of one atom's couplings add up to: Sc1 +69.1, Sc2 +70.9, Sc3 +59.1 meV. In such a sum each counts as positive where it favours this order. The model fades them out between 7 and 14 Å, and each sum is of the faded ones, though the chief couplings are given whole. Couplings that aren't listed change these sums markedly. In the model, parallel spins lie 23 meV per spin above this order, with the structure held.", "Cooled in UppASD, the model ends in a spiral or canted state, 4.6 meV per spin below this order. That gain is 12.4% of the cooled state's energy. In that state the Sc2–Sc2 pairs at 3.31 Å that are parallel in this order have a mean cosine of −0.05, and the Sc2–Sc2 pairs at 4.69 Å that are parallel in this order have a mean cosine of −0.88.", "In a classical Monte Carlo (UppASD) the cooled state orders at 157 K, against 368 K in mean field. Since that state isn't the collinear order that was calculated, neither of its temperatures is given as a value. Couplings from small turns may not hold so far from the calculated order, so they suggest only that turning some spins would lower it. Moments this small change their size as they turn, which the model leaves out, so the temperatures may be wrong by a factor of two or more.", "The remaining notes are on the crystal's structure and ground state.", "The magnetic order is undecided, since the lowest states are too close to rank with confidence."]}, "run_times": {"this_property": ["r²SCAN single point (20 atoms, 64 k-points, spin-polarised, light settings): 64 s on 4 vCPUs (Intel Xeon).", "r²SCAN single point with exchange couplings (20 atoms, 242 k-points, spin-polarised): 85 min on 32 vCPUs (Intel Xeon).", "UppASD, classical Heisenberg Monte Carlo temperature scan with the model's ground state (10 spins and 1,198 couplings per cell, supercells of some thousands of spins): 5.2 min on 16 vCPUs (AMD EPYC).", "Together these used 47 vCPU-hours."]}}